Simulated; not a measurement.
{"what": "The passage of one Re atom through monolayer 1H-MoS₂ with two S vacancies, one in each face and as close as they can be.", "series": ["Metals through monolayer 1H-MoS₂ with two S vacancies, one in each face and as close as they can be (the metal changes)", "Re through openings in monolayer 1H-MoS₂ (the opening changes)", "Re through sheets with two chalcogen vacancies, one in each face and as close as they can be (the sheet changes)"], "method": "Plane-wave PAW DFT in our DFT code, with a smooth cutoff about 450 eV, Gaussian smearing of 0.01 eV, a dipole correction and a search for lower electronic states at each minimum and top. Structures, and every value that names no other method, are from r²SCAN+rVV10 on Γ alone, at its own lattice constant. The values of HSE06+rVV10, rev-vdW-DF2, RPBE are single points at those structures, and not their own minima or saddles. HSE06's rVV10 has our DFT code's own fitted damping. RPBE has no dispersion. Each value under energies includes the change that r²SCAN+rVV10 gave on a Γ-centred 3×3 k-mesh. The periodic cell is neutral, with one guest, and the sheet free-standing, with no substrate, metal film or field. Energies are static, with no zero-point or thermal terms, and with collinear spin and no spin–orbit coupling.", "search": "The learned potential PET-MAD-S 1.6 proposed the structures: it dropped the atom on up to ten spots of each face (or of one, where they're alike) and put it at 16 random places in the sheet, all within 2.4 Å of the defect's middle, and relaxed 7 ways through, of which 2 had their minima relaxed in DFT. The minima and tops given here were then relaxed in r²SCAN+rVV10, with every atom free and the cell fixed, the tops by a climbing elastic band. The atom was also dropped into the widest channel, and straight over the potential's best landing, in r²SCAN+rVV10 itself. The path is the lowest over all those hops, which may be joined through copies by symmetry. Hops that looked far lower than the highest weren't climbed. No path was tried on which the atom stays behind in place of one of the sheet's, so a lower route may exist.", "lab_check": "The barriers are unchecked, as we found no measured one for a metal's passage through a known opening. Against related measurements, mostly on supported sheets or bulk crystals, r²SCAN+rVV10 missed two of our marks. Taking a top under the free atom's energy plus 0.3 eV as passable, it gave 4 of 5 reported outcomes (3 of them inferred with DFT's help), but not the only one that was blocked, Au at bilayer silica. For K on graphene it gave a binding 46% (0.46 eV) stronger, and a height just over 7% lower, than those on graphite, against marks of 25% and 7%. It met our marks on 6 bond lengths in graphene's holes (1.2% off on average; 4 are EXAFS fits of N-doped carbon powders) and on adatoms' sites and magnetism (5 of 6 right, but not Co's site).", "known_errors": "The search can miss a lower path or minimum. A second one, with other random starts and twice the effort, moved 5 of 58 random cases' barriers by over 0.1 eV: one down by 0.4 eV (53%), and four up by 8 to 14%. Another learned potential led DFT to a barrier over 0.1 eV lower in 2 of 27 (by 4 to 5%), and to such a deeper minimum in 1 of 28 (by 7% of its binding). Cells about twice as large moved 10 barriers by 0.05 eV on average (1.5% of their mean, but 45% of the smallest), and their binding energies by up to 7%, though the cases that depend most on the k-mesh weren't among them. In 4 cases VASP, on the same structures, differed by up to 0.02 eV in the barrier (at most 8%) and up to 0.13 eV in the binding energy (29% of that one).", "definitions": "A minimum counts if the guest has pulled none of the sheet's atoms from its place and lies within 3.2 Å of the defect's axis, or else only where no other was found. A landing is the lowest such one that an atom dropped from that side relaxed into, which can lie within the sheet, or at which the proposed paths stopped at over 2.1 Å from the middle on that side, if the way from there has the same top. A barrier is the path's top over that landing, so it leaves out the energy to get away again afterwards. The binding energy is the free atom's and the empty sheet's, less that of the deepest minimum that counts, which needn't lie on the path. A height is over the sheet's middle plane, as that lies about the atom. The solid metal is hcp Re.", "empty_sheet": {"cell": "Mo27S52", "unstrained_lattice_constant_A": 3.172, "faces_are_alike": true, "widest_straight_channel_radius_to_the_nuclei_A": 1.73, "cell_moment_muB": {"r²SCAN+rVV10": 0.0, "HSE06+rVV10": 0.0, "rev-vdW-DF2": 0.0, "RPBE": 0.0}, "highest_filled_and_lowest_empty_level_from_the_upper_vacuum_eV": {"r²SCAN+rVV10": [-6.07, -4.88], "HSE06+rVV10": [-6.38, -4.7]}, "about": "This is the lowest form that was found from starts near the plain cut. One whose atoms have hopped to other sites could be lower.", "largest_move_as_the_opening_relaxed_A": 0.18}, "free_atom_moment_muB": {"r²SCAN+rVV10": 5.0, "HSE06+rVV10": 5.0, "rev-vdW-DF2": 5.0, "RPBE": 5.0}, "outcome": "In r²SCAN+rVV10 the opening holds the atom 2.8 eV more tightly than the perfect sheet does, so getting away costs more than passing.", "energies": {"barrier_from_above_eV": {"r²SCAN+rVV10": 2.3, "HSE06+rVV10": 2.21, "rev-vdW-DF2": 2.22, "RPBE": 2.43}, "binding_energy_eV": {"r²SCAN+rVV10": 4.48, "HSE06+rVV10": 4.43, "rev-vdW-DF2": 4.66, "RPBE": 3.47}, "top_over_the_free_atom_eV": {"r²SCAN+rVV10": -2.18, "HSE06+rVV10": -2.23, "rev-vdW-DF2": -2.44, "RPBE": -1.04}, "deepest_minimum_over_the_solid_metal_eV": {"r²SCAN+rVV10": 3.48}, "top_over_the_solid_metal_eV": {"r²SCAN+rVV10": 5.78}, "deepest_minimum_over_an_adatom_on_the_perfect_sheet_eV": {"r²SCAN+rVV10": -2.79, "HSE06+rVV10": -3.11, "rev-vdW-DF2": -2.8, "RPBE": -2.5}, "top_over_an_adatom_on_the_perfect_sheet_eV": {"r²SCAN+rVV10": -0.48, "HSE06+rVV10": -0.9, "rev-vdW-DF2": -0.58, "RPBE": -0.07}}, "agreement": {"barrier_from_above": "The 4 functionals span 0.22 eV (10% of r²SCAN+rVV10's value), and agree on the sign.", "binding_energy": "The 4 functionals span 1.19 eV (27% of r²SCAN+rVV10's value), and agree on the sign.", "top_over_the_free_atom": "The 4 functionals span 1.40 eV (64% of r²SCAN+rVV10's value), and agree on the sign."}, "rates": {"about": "log₁₀ of the passages a second of an atom at the upper landing, by Arrhenius's law with an assumed, and not calculated, attempt frequency of 10¹³ per second. It leaves out getting away on the far side, and the atom's leaving by easier ways.", "at_100_C": {"r²SCAN+rVV10": -18.1, "HSE06+rVV10": -16.8, "rev-vdW-DF2": -17.0, "RPBE": -19.8, "spread_in_decades": 3.0}, "at_400_C": {"r²SCAN+rVV10": -4.2, "HSE06+rVV10": -3.5, "rev-vdW-DF2": -3.6, "RPBE": -5.2, "spread_in_decades": 1.6}}, "landing_from_above": {"height_A": 1.4, "nearest_neighbours_A": {"Mo": [2.36, 2.36, 2.55], "S": [2.6, 2.6]}, "guest_hirshfeld_moment_muB": 0.6, "guest_bader_charge_e": -0.02, "largest_move_of_a_sheet_atom_A": 0.4, "cell_moment_muB": {"r²SCAN+rVV10": 1.0, "HSE06+rVV10": 1.0, "rev-vdW-DF2": 1.0, "RPBE": 1.0}, "highest_filled_and_lowest_empty_level_from_the_upper_vacuum_eV": {"r²SCAN+rVV10": [-5.23, -4.67], "HSE06+rVV10": [-5.57, -4.52]}}, "top_of_the_path": {"height_A": -0.11, "nearest_neighbours_A": {"Mo": [2.2, 2.2, 2.66, 2.71], "S": [2.71, 2.72]}, "guest_hirshfeld_moment_muB": 0.36, "guest_bader_charge_e": -0.14, "largest_move_of_a_sheet_atom_A": 0.76, "cell_moment_muB": {"r²SCAN+rVV10": 1.0, "HSE06+rVV10": 1.0, "rev-vdW-DF2": 1.0, "RPBE": 1.0}, "highest_filled_and_lowest_empty_level_from_the_upper_vacuum_eV": {"r²SCAN+rVV10": [-5.37, -5.08], "HSE06+rVV10": [-5.69, -4.98]}, "energy_of_bending_the_sheet_alone_eV": 4.21}, "path": {"about": "From above to below, in r²SCAN+rVV10, without the finer mesh. Energies count from the landing from above, and the images' include the smearing's entropy.", "steps": [{"minimum_eV": 0.0, "height_A": 1.4, "nearest_neighbours_A": {"Mo": [2.36, 2.36, 2.55], "S": [2.6, 2.6]}}, {"hop": "climbed", "top_eV": 2.32, "images_height_A": [1.4, 1.53, 1.29, 0.11, 0.01, -0.11, -1.1, -1.51, -1.4], "images_eV": [0.0, 0.16, 0.07, 2.32, 2.13, 2.32, 0.4, 0.12, 0.0], "images_cell_moment_muB": [1.0, 1.0, 1.0, 1.0, 1.0, 1.0, 1.0, 1.0, 1.0], "its_dips_relaxed": [{"minimum_eV": 0.0, "height_A": 1.4, "nearest_neighbours_A": {"Mo": [2.36, 2.36, 2.55], "S": [2.6, 2.6]}}, {"minimum_eV": 2.13, "height_A": 0.01, "nearest_neighbours_A": {"Mo": [2.25, 2.25, 2.63, 2.75], "S": [2.48, 2.48]}}]}, {"minimum_eV": 0.0, "height_A": -1.4, "nearest_neighbours_A": {"Mo": [2.36, 2.36, 2.55], "S": [2.6, 2.6]}}], "crosses_this_far_from_the_axis_A": 1.2, "higher_paths_tops_eV": [2.38]}, "structures": {"about": "Cartesian positions in Å, from r²SCAN+rVV10, of the guest and of 24 of the sheet's atoms about its way.", "cell": [[14.276, 8.242, 0.0], [-14.276, 8.242, 0.0], [0.0, 0.0, 17.0]], "empty": ["Mo 3.12 -1.80 0.00", "Mo 1.43 0.82 0.00", "S 3.05 0.02 1.55", "S 3.05 0.02 -1.55", "Mo 4.71 0.92 0.00", "Mo -1.43 0.82 0.00", "Mo -3.15 3.62 0.00", "S -1.54 2.63 1.55", "S -1.54 2.63 -1.55", "Mo 0.00 3.60 0.00", "S 1.54 2.63 1.55", "S 1.54 2.63 -1.55", "S 0.00 5.46 1.55", "S 0.00 5.46 -1.55", "Mo 3.15 3.62 0.00", "Mo -3.12 -1.80 0.00", "S -1.51 -2.65 1.55", "S -1.51 -2.65 -1.55", "Mo 0.00 -1.65 0.00", "S 1.51 -2.65 1.55", "S 1.51 -2.65 -1.55", "Mo -4.71 0.92 0.00", "S -3.05 0.02 1.55", "S -3.05 0.02 -1.55"], "landing_from_above": ["Re 0.00 0.56 1.40", "Mo 3.23 -1.80 0.01", "Mo 1.82 0.83 -0.08", "S 3.29 0.00 1.55", "S 3.29 -0.09 -1.69", "Mo 4.83 0.89 -0.06", "Mo -1.82 0.83 -0.08", "Mo -3.18 3.63 -0.01", "S -1.58 2.62 1.57", "S -1.58 2.70 -1.56", "Mo 0.00 3.65 0.03", "S 1.58 2.62 1.57", "S 1.58 2.70 -1.56", "S 0.00 5.48 1.59", "S 0.00 5.48 -1.53", "Mo 3.18 3.63 -0.01", "Mo -3.23 -1.80 0.01", "S -1.60 -2.66 1.63", "S -1.52 -2.60 -1.47", "Mo 0.00 -1.68 0.19", "S 1.60 -2.66 1.63", "S 1.52 -2.60 -1.47", "Mo -4.83 0.89 -0.06", "S -3.29 0.00 1.55", "S -3.29 -0.09 -1.69"], "top_of_the_path": ["Re 0.00 1.02 -0.12", "Mo 3.27 -1.81 0.00", "Mo 2.19 0.83 0.01", "S 3.45 -0.10 1.70", "S 3.47 -0.10 -1.67", "Mo 4.95 0.87 0.01", "Mo -2.19 0.83 -0.02", "Mo -3.19 3.67 -0.01", "S -1.61 2.66 1.52", "S -1.61 2.66 -1.58", "Mo 0.00 3.73 -0.01", "S 1.61 2.66 1.53", "S 1.61 2.64 -1.57", "S 0.00 5.50 1.58", "S 0.00 5.51 -1.58", "Mo 3.19 3.66 0.00", "Mo -3.27 -1.81 -0.01", "S -1.55 -2.59 1.52", "S -1.55 -2.60 -1.54", "Mo 0.00 -1.64 -0.02", "S 1.55 -2.59 1.53", "S 1.56 -2.60 -1.54", "Mo -4.95 0.86 0.00", "S -3.44 -0.10 1.68", "S -3.48 -0.10 -1.69"]}, "run_times": ["relaxation with r²SCAN+rVV10 in our DFT code (3 atoms): 6 s on 8 vCPUs (AMD EPYC).", "starting structures, relaxed by the learned potential PET-MAD-S 1.6 (79 atoms): 47 s on 4 vCPUs (AMD EPYC).", "r²SCAN+rVV10 relaxations in our DFT code, with searches for lower electronic states, 21 runs (79 to 80 atoms): 88 to 546 s each on 16 vCPUs (AMD EPYC, Intel Xeon).", "a search for resting places and paths, by the learned potential PET-MAD-S 1.6 (80 atoms): 783 s on 8 vCPUs (Intel Xeon).", "r²SCAN+rVV10 climbing elastic band in our DFT code, with a search for lower electronic states at its top, 2 runs (80 atoms): 1,557 to 2,484 s each on 16 vCPUs (AMD EPYC).", "single points in our DFT code, with searches for lower electronic states, by r²SCAN+rVV10, rev-vdW-DF2, RPBE, 4 runs (1 to 80 atoms): 41 to 752 s each on 16 vCPUs (AMD EPYC, Intel Xeon).", "HSE06+rVV10 single point in our DFT code, started from r²SCAN+rVV10's, with searches for lower electronic states, 3 runs (1 to 80 atoms): 19 to 39 s each on one H200.", "single points in our DFT code, with searches for lower electronic states, by r²SCAN+rVV10 (79 atoms): 173 s on 16 vCPUs (AMD EPYC).", "HSE06+rVV10 single point in our DFT code, started from r²SCAN+rVV10's, with searches for lower electronic states (79 atoms): 34 s on one H100.", "r²SCAN+rVV10 relaxation of the solid metal in our DFT code (2 atoms): 11 s on 8 vCPUs (AMD EPYC)."]}